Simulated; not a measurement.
{"formula": "NdMg2Ni9", "space_group": "R-3m", "property": "orbital make-up of the electronic states", "method": {"name": "r²SCAN, with Löwdin's projections of the states", "program": "our DFT code", "known_error": "In our tests on 61 crystals, our DFT code and VASP agreed within 0.05 eV on a centre and 1 point on a share nine times in ten, but another choice of orbitals often changes a share by 10 to 60% of itself, and typically moves a centre by 0.1 eV, or by 0.3 for an early metal's d and 0.7 for a metal's p."}, "notes": ["Our DFT code projects the states on free atoms' orbitals, made orthogonal by Löwdin's method, and our own script averages over energy, so counts and shares are approximate.", "A shell's centre is the mean energy of the middle 80% of its filled states, over all its element's atoms, and its marks are the means around their 10% and 90% points. Its count includes its share of the bonds, so a formally empty shell has one too.", "Energies are from the Fermi level, and states are counted down to −12 eV, or −17 for Nd 5d. A shell may have gaps between its marks, so its centre is a mean and needn't be a level. Weight in a distant band can pull a mark far out, and the centre too.", "Densities of states are of both spins, and are converged to about 5%, except beside narrow peaks and in dips. Those at the Fermi level are averaged over about 0.1 eV, so beside a steep edge they take in its tail.", "The rest of the states lies in shells that aren't named, such as most elements' outer s, or in no orbital, as between the atoms. Most metals' empty p shells aren't projected on, so their neighbours' counts and shares take in part of that weight.", "The d shell of Nd is wide enough to take in part of the neighbours' states, so its weight in the filled states and at the Fermi level can be too high.", "The remaining notes are on the crystal's structure and ground state.", "Nd is calculated as trivalent, with its 4f electrons held in the core, so their moment and levels are left out. Its PAW file is pslibrary's, regenerated with an added f projector that was set by agreement with VASP."], "caution": "The crystal's structure or ground state is in some doubt; see the notes after the results.", "structure": {"cell": {"a": 4.85, "c": 23.435}, "sites": [["Nd", "3a", 0, 0, 0], ["Mg", "6c", 0, 0, 0.1446], ["Ni", "3b", 0, 0, 0.5], ["Ni", "6c", 0, 0, 0.3337], ["Ni", "18h", 0.1653, 0.8347, 0.2485]], "relaxed_in": "r²SCAN", "starting_structure": "a calculated one from the Materials Project"}, "values": {"filled_shells": {"Nd 5d": {"electrons_per_atom": 2.7, "centre_eV": -2.95, "lower_mark_eV": -5.0, "upper_mark_eV": -0.8}, "Ni 3d": {"electrons_per_atom": 8.9, "centre_eV": -1.91, "lower_mark_eV": -3.5, "upper_mark_eV": -0.6}}, "states_at_the_fermi_level_per_eV_per_atom": 0.67, "mean_states_per_eV_per_atom_in_ranges_from_the_fermi_level": {"−1.5 to 0 eV": 1.89, "−0.3 to 0 eV": 0.93, "0 to 0.3 eV": 0.7, "0 to 1.5 eV": 0.54}, "shares_at_the_fermi_level_percent": {"Ni 3d": 80, "Nd 5d": 4, "the rest": 17}, "states_at_the_fermi_level_per_eV_per_atom_of_its_element": {"Nd 5d": 0.3, "Ni 3d": 0.71}}, "ground_state": {"method": "r²SCAN", "program": "our DFT code", "energy_above_hull_meV_per_atom": 2, "magnetic_order_without_4f_moments": "ferromagnetic"}, "notes_on_the_results": {"notes": ["Within 1.5 eV of the Fermi level the density of states, per eV and atom and averaged over about 0.1 eV, is highest (2.63) at −0.90 eV. Within 1.5 eV of the Fermi level it is lowest (0.39) at +0.80 eV.", "The remaining notes are on the crystal's structure and ground state.", "DFT often gives a metal weak moments, outside its 4f shells, that the real one lacks, so this one's may not be real."]}, "run_times": {"this_property": ["Our DFT code, r²SCAN single point with density of states (12 atoms, 9×9×9 k-mesh, 16×16×16 k-mesh for the density of states, spin-polarised): 1.7 min on 16 vCPUs (AMD EPYC)."]}}